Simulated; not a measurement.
{"formula": "KPH2S4", "space_group": "I222", "property": "effective masses", "method": {"name": "r²SCAN without spin–orbit coupling or phonons, as the bare bands' conductivity masses, averaged over each edge's carriers at 300 K", "program": "The DFT code and BoltzTraP2 26.3.1", "known_error": "In our tests against HSE06 with spin–orbit coupling, r²SCAN's mean masses were 8% off for the electrons of 12 semiconductors and 13% off for the holes of nine, which were mostly too light."}, "notes": ["A carrier's mass is the harmonic mean over directions.", "The distance to the next band is the least at one k-point, among the states within 0.1 eV of the edge.", "Coordinates of k are in the reciprocal axes of the conventional cell.", "The remaining notes are on the crystal's structure and ground state.", "The gap in r²SCAN is typically 20 to 30% too narrow, by our tests."], "structure": {"cell": {"a": 4.975, "b": 7.827, "c": 8.279}, "sites": [["K", "2a", 0, 0, 0], ["P", "2c", 0, 0, 0.5], ["H", "4j", 0, 0.5, 0.1445], ["S", "8k", 0.2485, 0.1421, 0.354]], "relaxed_in": "r²SCAN", "starting_structure": "a calculated one from the Alexandria database"}, "values": {"electron_mass_mₑ": 0.9, "electron_masses_by_direction_mₑ": {"along b": 0.66, "along c": 0.71, "along a": 2.6}, "electron_density_of_states_mass_mₑ": 1.5, "effective_density_of_conduction_states_at_300_K_per_cm3": 4.6e+19, "conduction_bottom_at": "near k = (0.13, 0, 1)", "distance_to_the_next_conduction_band_eV": 1.35, "hole_mass_mₑ": 1.3, "hole_masses_by_direction_mₑ": {"along a": 0.63, "along b": 2.0, "along c": 3.8}, "hole_density_of_states_mass_mₑ": 1.5, "effective_density_of_valence_states_at_300_K_per_cm3": 4.8e+19, "valence_top_at": "Γ", "distance_to_the_next_valence_band_eV": 0.46}, "ground_state": {"method": "r²SCAN", "program": "dft", "energy_above_hull_meV_per_atom": 57, "magnetic_order": "none"}, "run_times": {"this_property": ["r²SCAN single point with band energies, 2 runs (8 atoms, 72 k-points): 7 s (bands at 71 k-points) and 7 s (bands at 1 k-point) on 4 vCPUs (Intel Xeon).", "r²SCAN single point with band energies, 4 runs (8 atoms, 72 k-points): from 8 s (bands at 251 k-points) to 10 s (bands at 320 k-points) on 16 vCPUs (Intel Xeon), summing to 38 s.", "BoltzTraP2, band interpolation and Boltzmann transport (8 atoms, 3 bands, 571 irreducible k-points): 6 s on 4 vCPUs (AMD EPYC).", "Together these used 11 vCPU-minutes."]}}